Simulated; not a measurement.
{"formula": "In2S3", "space_group": "Fddd", "property": "electric field gradients and quadrupole couplings", "method": {"name": "r²SCAN", "program": "dft", "known_error": "In our tests on 74 crystals, 83 quadrupole couplings of various elements lay typically 10% from the measured ones, and within 25% four times in five, though small ones can be far off."}, "notes": ["The gradients are for atoms at rest. Vzz is the tensor's principal value of largest size. A coupling is the size of eQVzz/h, for the isotope's tabulated quadrupole moment Q (Stone, IAEA, INDC(NDS)-0833, 2021). A site's number counts its element's sites in the structure's order.", "Spin–orbit coupling is left out, which can move the gradients at and beside In. In our tests it moved some heavy elements' by next to nothing, and Bi's in Bi₂Se₃ by over half.", "The remaining notes are on the crystal's structure and ground state.", "The gap in r²SCAN is typically 20 to 30% too narrow, by our tests."], "structure": {"origin_choice": 2, "cell": {"a": 7.536, "b": 10.772, "c": 22.737}, "sites": [["In", "16g", 0.125, 0.125, 0.0464], ["In", "16g", 0.125, 0.125, 0.3747], ["S", "16e", 0.3744, 0.125, 0.125], ["S", "32h", 0.1191, 0.3634, 0.2052]], "relaxed_in": "r²SCAN", "starting_structure": "a calculated one from the Open Quantum Materials Database"}, "values": {"sites": {"In1": {"Vzz_1e21_V_per_m2": -7.81, "asymmetry": 0.28, "Vzz_axis": "along b (towards a neighbouring S)", "isotope": "115In", "quadrupole_coupling_size_MHz": 146, "highest_NQR_line_MHz": 24.1}, "In2": {"Vzz_1e21_V_per_m2": 6.41, "asymmetry": 0.32, "Vzz_axis": "towards a neighbouring S", "isotope": "115In", "quadrupole_coupling_size_MHz": 120, "highest_NQR_line_MHz": 19.8}, "S1": {"Vzz_1e21_V_per_m2": 4.52, "asymmetry": 0.37, "isotope": "33S", "quadrupole_coupling_size_MHz": 7.59, "highest_NQR_line_MHz": 3.88}, "S2": {"Vzz_1e21_V_per_m2": -3.61, "asymmetry": 0.58, "isotope": "33S", "quadrupole_coupling_size_MHz": 6.07, "highest_NQR_line_MHz": 3.2}}}, "ground_state": {"method": "r²SCAN", "program": "dft", "energy_above_hull_meV_per_atom": 34, "magnetic_order": "none"}, "notes_on_the_results": {"notes": ["By Löwdin's projections, In1's p orbital along the axis of Vzz holds 0.53 electrons, and the two across it 0.50 each on average; In2's p orbital along the axis of Vzz holds 0.49 electrons, and the two across it 0.51 each on average. These counts move charge from anions to cations, so they compare only between sites with like neighbours, and to about 0.03 electron. In our tests an imbalance of under 0.2 electron followed the gradient poorly.", "The remaining notes are on the crystal's structure and ground state.", "The crystal lies 34 meV per atom above another structure of this formula, a measured one (COD 4000813) in space group I4_1/amd."]}, "run_times": {"this_property": ["r²SCAN single point with electric field gradients (20 atoms, 96 k-points): 17 s on 4 vCPUs (AMD EPYC).", "r²SCAN single point (20 atoms, 96 k-points): 30 s on 4 vCPUs (AMD EPYC).", "Together these used 3.1 vCPU-minutes."]}}